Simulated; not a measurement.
{"formula": "NiFe2O4", "space_group": "Imma", "property": "the elastic constants, and the bulk, shear and Young's moduli", "method": {"name": "small strains, starting from the crystal as relaxed in r²SCAN+D3", "program": "our DFT code", "run_in": "r²SCAN+D3", "as_run": ["Our DFT code strained the relaxed crystal, in r²SCAN+D3."], "by_quantity": ["elastic constant C₁₁, elastic constant C₁₂, elastic constant C₁₃, elastic constant C₃₃, elastic constant C₄₄, elastic constant C₆₆: r²SCAN+D3; in the model cell's axes, which needn't be the real crystal's"], "in_general": "The cell is strained slightly along each independent direction, its atoms are relaxed, and the elastic constants are read from the stresses, in the ground state's own method and magnetic order. The moduli are Hill's means for a dense polycrystal at 0 K. They say how a perfect crystal gives at first, and nothing of when it yields or breaks. Our DFT code, VASP or ABINIT gives the forces and stresses, and our own scripts fit the constants to them. Outside our DFT code they also relax the atoms, and they correct VASP's stress for its cutoff.", "caveats": ["The real crystal is a cubic inverse spinel, with Ni and Fe mixed on the octahedral sites. This is an ordered model of it, in Imma, whose a and b axes lie at 45° to the cube's."]}, "notes": ["Our DFT code strained the relaxed crystal, in r²SCAN+D3."], "caution": "Some of these results are doubtful; see the notes after them.", "structure": {"cell": {"a": 5.872, "b": 5.871, "c": 8.243}, "sites": [["Ni", "4a", 0, 0, 0], ["Fe", "4c", 0.25, 0.25, 0.25], ["Fe", "4e", 0, 0.25, 0.6224], ["O", "8h", 0, 0.0135, 0.248], ["O", "8i", 0.2402, 0.25, 0.0082]], "relaxed_in": "r²SCAN+D3", "starting_structure": "a calculated one from the Materials Project"}, "values": {"bulk_modulus_in_GPa": 204, "shear_modulus_in_GPa": 73, "Young's_modulus_in_GPa": 195}, "notes_on_the_results": {"notes": ["Elastic constants in GPa (atoms relaxed under strains of about 1%, x along a and y in the plane of a and b): C₁₁ = 319, C₁₂ = 138, C₁₃ = 155, C₂₂ = 310, C₂₃ = 172, C₃₃ = 278, C₄₄ = 79.2, C₅₅ = 82.5, C₆₆ = 60.4.", "A polycrystal, by Hill's mean: bulk modulus 204 GPa, shear modulus 72.7 GPa, Young's modulus 195 GPa, Poisson's ratio 0.34."], "on_the_method": {"caveats": ["D3's coefficients change steeply with this crystal's size, which may have given it a false cell, energy, modulus or magnetic order."]}}, "run_times": {"this_calculation": ["Our DFT code, r²SCAN+D3 relaxation in a fixed cell for the elastic constants, 7 runs (14 atoms, 7×7×7 k-mesh, spin-polarised): from 29 s (1 step) to 4.0 min (5 steps) on 16 vCPUs (Intel Xeon), summing to 14 min."]}}